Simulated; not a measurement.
{"formula": "BaCu2GeS4", "space_group": "P3_121", "property": "the gap's shift by zero-point motion and by warming, and its slope", "method": {"name": "the gap with temperature, starting from the crystal as relaxed in r²SCAN", "program": "VASP 6.6.1; our DFT code; the learned potential PET-OMAD; the learned potential PET-MAD", "settings": {"functional": "r2SCAN"}, "run_in": "r²SCAN", "by_quantity": ["band gap: r²SCAN's gap plus its shift to 300 K, by r²SCAN's harmonic phonons, and in part a learned potential's expansion of a structure that it relaxed and DFT didn't", "slope of the gap with temperature, zero-point shift of the gap: r²SCAN's harmonic phonons, and in part a learned potential's expansion of a structure that it relaxed and DFT didn't"], "in_general": "Second-order perturbation theory (Allen, Heine and Cardona, non-adiabatic) shifts the ground state's band edges by PBEsol's or r²SCAN's harmonic phonons, corrected for long polar waves. Thermal expansion comes from a learned potential, which relaxes the crystal itself, and its effect from the ground state's method. Anharmonicity, spin–orbit coupling and excitons are omitted. PBE's zero-point shifts mostly lie within 25% of measured ones (Miglio and others, 2020), and slopes are usually too gentle. A run that names no functional takes r²SCAN where the tool allows that for the crystal, and otherwise PBEsol. In our tests on 15 crystals, r²SCAN's zero-point shifts were 40% over measured ones at the median. PBEsol's shifts are ABINIT's or Quantum ESPRESSO 7.5's, with our own pseudopotentials. r²SCAN's are VASP's, from displaced supercells. Our scripts join the sums and work out α, the expansion, supercells' force constants and, outside ABINIT, the longest waves."}, "values": {"zero-point_shift_of_the_gap_with_r²SCAN's_phonons_in_meV": -123, "shift_of_the_gap_at_300_K_from_the_static_crystal's_with_r²SCAN's_phonons_in_meV": -224, "change_of_the_gap_with_temperature_near_300_K_with_r²SCAN's_phonons_in_meV/K": -0.528, "change_of_the_gap_with_temperature_near_300_K_at_a_fixed_lattice_with_r²SCAN's_phonons_in_meV/K": -0.373, "zero-point_shift_of_the_gap_at_a_fixed_lattice_with_r²SCAN's_phonons_in_meV": -96, "shift_of_the_gap_at_300_K_at_a_fixed_lattice_with_r²SCAN's_phonons_in_meV": -166, "band_gap_at_300_K_with_r²SCAN's_phonons_in_eV": 1.23, "Fröhlich_coupling_α_of_the_more_strongly_coupled_carrier_with_r²SCAN's_phonons": 1.0}, "structure": {"cell": {"a": 6.229, "c": 15.446}, "sites": [["Ba", "3a", 0.4318, 0, "1/3"], ["Cu", "6c", 0.0684, 0.4218, 0.4221], ["Ge", "3b", 0.2886, 0, "5/6"], ["S", "6c", 0.0461, 0.5306, 0.0528], ["S", "6c", 0.0944, 0.7632, 0.498]], "relaxed_in": "r²SCAN", "starting_structure": "a measured one from the Crystallography Open Database"}, "notes_on_the_results": {"notes": ["The gap with temperature, by the non-adiabatic theory of Allen, Heine and Cardona in VASP, with r²SCAN's electrons and harmonic phonons in the ground state's own cell. Between the ground state's band edges this calculation has a gap of 1.46 eV.", "At a fixed lattice, zero-point motion moves the valence edge (at a point near k = (0, 0, 0.19)) by +34 meV and the conduction edge (at Γ) by −62, and so the gap by −96. At 300 K these are +47, −119 and −166 meV.", "For comparison, the long-range field of polar phonons alone would bind a hole by 29 meV (α = 1, with ⟨√m⟩² = 0.99 electron masses), and an electron by 14 meV (α = 0.48, with ⟨√m⟩² = 0.22 electron masses). That is Fröhlich's αħω, with ε∞ = 7.0, ε₀ = 10.4 and a mean polar phonon of 29 meV. The Born charges and ε∞ are by perturbation theory in our DFT code, with r²SCAN.", "The phonons' mean energy is 23 meV. The atoms' root mean square displacements along one axis at 0 and 300 K are, in pm: S 5.1 and 9.3; Cu 5.4 and 12.5; Ge 4.0 and 8.4; Ba 3.9 and 9.8.", "The thermal expansion is by the quasi-harmonic approximation to first order, in the learned potential PET-OMAD, on a structure that the potential relaxed and DFT didn't. Put on the ground state's own cell, it changes the volume by +0.60% at 0 K and +1.27% at 300 K, by which temperature it has changed a by +0.39% and c by +0.48%. In r²SCAN that moves the gap by −27 and −58 meV, with a slope of −0.155 meV/K near 300 K. A second learned potential, PET-MAD, gives its own expansion, likewise of a structure that it relaxed, by which the gap in r²SCAN moves by −28 and −68 meV, with a slope of −0.186 meV/K. Such potentials' expansions are typically 10 to 20% off measurement, and they often err on which axis expands more.", "In all, the gap lies −123 meV from the static crystal's at 0 K, and −224 meV at 300 K. Near 300 K it changes by −0.528 meV/K: −0.373 by vibrations and −0.155 by expansion. With r²SCAN's static gap of 1.46 eV, that leaves 1.23 eV at 300 K.", "The phonons were calculated in one supercell, of 72 atoms and with one wave vector for its electrons, and interpolated to a mesh of 12×12×6, with a correction for longer polar waves. Halving that mesh moves the shifts at 0 and 300 K by 16 and 5 meV, and the slope by 0.05 meV/K. The sum's broadening, of 20 meV, makes the polar phonons' part of the slope a tenth or two too steep. The interpolation has the atoms' dipoles but not their quadrupoles, which overstates the piezoelectric coupling to sound, and can steepen the gap's fall by a few hundredths of a meV/K. The valence edge's shift was taken 0.06 Å⁻¹ from it, at the nearest point that the sums' meshes hold, which makes it less sure."], "on_the_method": {"caveats": ["A second learned potential, PET-MAD, gives its own expansion, likewise of a structure that it relaxed, by which the gap in r²SCAN moves by −28 and −68 meV, with a slope of −0.186 meV/K. Such potentials' expansions are typically 10 to 20% off measurement, and they often err on which axis expands more.", "It was published in P3₁, but has P3₁21 within 0.1 Å."]}}, "run_times": {"this_calculation": ["Our DFT code, r²SCAN single point, 8 runs (24 atoms): from 35 s to 48 s (both of those: 72 k-points) on 4 vCPUs (AMD EPYC), summing to 5.7 min.", "Our DFT code, r²SCAN DFPT permittivity and Born charges with their ground state (24 atoms, 50 k-points, further k-points of its own for the field's response): 6 s on one H100 GPU.", "The learned potential PET-OMAD, relaxation, and quasi-harmonic phonons in supercells (24-atom unit cell): 4.1 min on 4 vCPUs (AMD EPYC).", "Our DFT code, r²SCAN single point with band energies, 7 runs (24 atoms, 36 k-points, bands at 21 k-points): 11 to 21 s each on 16 vCPUs, summing to 1.8 min.", "Our DFT code, r²SCAN single point with band energies, 3 runs (24 atoms, 36 k-points, bands at 4 k-points): 16 to 17 s each on 4 vCPUs (AMD EPYC), summing to 49 s.", "The learned potential PET-MAD, relaxation, and quasi-harmonic phonons in supercells (24-atom unit cell): 4.7 min on 4 vCPUs (AMD EPYC)."]}}